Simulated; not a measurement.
{"formula": "SmRhO3", "space_group": "Pnma", "property": "elastic stiffness", "method": {"name": "r²SCAN, from the stresses under strains of about 1% with the atoms relaxed, at 0 K", "program": "our DFT code", "known_error": "In our tests of r²SCAN on semiconductors and insulators without moments, the bulk modulus was typically 6% from the measured one (167 crystals), and the shear modulus 4%, mostly too high (57)."}, "notes": ["The constants are the independent ones, in Voigt's notation, with x along a and y in the plane of a and b.", "The first three moduli are a polycrystal's, as Hill's means of Reuss's and Voigt's bounds, and they give the sound speeds and the Debye temperature. The hydrostatic bulk modulus is a single crystal's, in the limit of zero pressure. The minimum conductivity is Cahill's estimate of what vibrations alone would carry in the same solid fully disordered, at high temperature, and isn't the crystal's.", "An elastically stable crystal can still have unstable vibrations.", "With 4f held in the core, any softening from those electrons' order or their response to a strain is left out. In our tests on 19 such crystals of trivalent lanthanides, eight of them elements, the bulk modulus was typically 4% from the measured one.", "The remaining notes are on the crystal's structure and ground state.", "Sm is calculated as trivalent, with its 4f electrons held in the core, so their moment and levels are left out. Its PAW file is pslibrary's, regenerated with an added f projector that was set by agreement with VASP.", "Sm's empty 4f level may really lie below the conduction band, and narrow the gap."], "caution": "The crystal's structure or ground state is in some doubt; see the notes after the results.", "values": {"bulk_modulus_GPa": 205, "shear_modulus_GPa": 74.5, "young_modulus_GPa": 199, "poisson_ratio": 0.34, "elastically_stable": true, "elastic_constants_GPa": {"C11": 335, "C12": 150, "C13": 197, "C22": 336, "C23": 130, "C33": 251, "C44": 46.5, "C55": 123, "C66": 84.6}, "density_g_per_cm3": 8.44, "hydrostatic_bulk_modulus_GPa": 202, "bulk_modulus_bounds_GPa": [202, 208], "shear_modulus_bounds_GPa": [68.5, 80.5], "universal_anisotropy_index": 0.91, "bulk_over_shear_modulus": 2.75, "young_moduli_along_x_y_z_GPa": [172, 256, 130], "linear_compressibilities_along_x_y_z_per_TPa": [0.76, 1.67, 2.53], "longitudinal_sound_speed_km_per_s": 6.01, "transverse_sound_speed_km_per_s": 2.97, "mean_sound_speed_km_per_s": 3.33, "debye_temperature_K": 435, "minimum_lattice_thermal_conductivity_W_per_m_K": 1.3}, "structure": {"cell": {"a": 5.814, "b": 7.701, "c": 5.298}, "sites": [["Sm", "4c", 0.0806, 0.25, 0.4723], ["Rh", "4a", 0, 0, 0], ["O", "4c", 0.4599, 0.25, 0.6184], ["O", "8d", 0.1938, 0.5557, 0.6813]], "relaxed_in": "r²SCAN", "starting_structure": "a measured one from the Crystallography Open Database"}, "ground_state": {"method": "r²SCAN", "program": "our DFT code", "energy_above_hull_meV_per_atom": 0, "magnetic_order_without_4f_moments": "none"}, "notes_on_the_results": {"notes": ["The remaining notes are on the crystal's structure and ground state.", "In our tests on compounds of Rh, Ir, Pd, Pt or Au with oxygen or a halogen, so narrow a gap in r²SCAN was typically 45 to 65% narrower than HSE06's, which may itself be too wide."]}, "run_times": {"this_property": ["Our DFT code, r²SCAN relaxation in a fixed cell for the elastic constants, 7 runs (20 atoms, 72 k-points): from 10 s (2 steps) to 17 s (4 steps) on 16 vCPUs (AMD EPYC), summing to 1.7 min."]}}